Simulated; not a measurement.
{"formula": "MgFeV(P2O7)2", "space_group": "P1", "property": "dielectric response", "method": {"name": "r²SCAN+U (U = 2.5 eV on Fe and 1 eV on V) finite displacements for the vibrations and the Born charges, by forces and Berry phases, and HSE06 perturbation theory for the electronic permittivity, at 0 K, in its magnetic order", "program": "dft", "known_error": "In our tests of this method on magnetic insulators in which HSE06 gave a value, most of them with a U, the electronic permittivity was typically 5% from the measured one (12 crystals, whose mean errors reached 10%), and the static one typically 7% (15, many measured at room temperature, whose mean errors reached 21%)."}, "notes": ["Perturbation theory here doesn't take r²SCAN with spin, so the electronic permittivity is HSE06's, on the same structure.", "The indices and the reflectance, at normal incidence, hold well below the gap and above the vibrations, and the polarisability is by Clausius and Mossotti's relation. A single permittivity is a mean over directions, and the single index and the reflectance follow from the mean electronic permittivity. The principal indices are listed lowest first, and the birefringence is their spread.", "Tensors have x along a and y in the plane of a and b, and a Born tensor is that of the atom at its site's listed position, with a row for each direction of the field. An element's sites are numbered in the structure's order.", "The listed frequencies are harmonic, at Γ and transverse, with each degenerate set given once. Stability away from Γ wasn't calculated.", "The static permittivity is for a cell that keeps its shape, so it leaves out any part from a piezoelectric strain.", "The remaining notes are on the crystal's structure and ground state.", "In our tests on oxides, the gap in r²SCAN with a U missed measured ones by 0.5 eV on average, and was about as often too wide as too narrow.", "r²SCAN+U can choose the wrong magnetic order, or give one to a crystal that really has none."], "caution": "Some of these results are doubtful; see the notes after them.", "values": {"static_permittivity": 7.36, "electronic_permittivity": 2.86, "ionic_permittivity": 4.5, "refractive_index": 1.69, "principal_refractive_indices": [1.646, 1.696, 1.728], "birefringence": 0.082, "reflectance_below_the_gap": 0.066, "electronic_polarisability_Å3_per_formula_unit": 23.7, "static_permittivity_tensor": [[7.96, 0.43, -0.52], [0.43, 7.52, -0.09], [-0.52, -0.09, 6.59]], "electronic_permittivity_tensor": [[2.95, -0.08, 0.05], [-0.08, 2.78, 0.06], [0.05, 0.06, 2.84]], "born_charges_e": [{"site": "Mg", "mean": 2.14, "tensor": [[1.9, 0, 0.05], [-0.02, 2.4, 0.21], [-0.06, 0.04, 2.13]]}, {"site": "Fe", "mean": 3.81, "tensor": [[4.15, -0.12, 0.55], [-0.68, 3.52, 0.15], [-0.26, 0.02, 3.77]]}, {"site": "V", "mean": 3.73, "tensor": [[4.32, -0.03, -0.33], [0.06, 3.04, 0.17], [0.72, 0.39, 3.82]]}, {"site": "P1", "mean": 3.8, "tensor": [[3.93, -0.52, 0.06], [0.11, 3.96, -0.03], [0.38, -0.5, 3.52]]}, {"site": "P2", "mean": 3.94, "tensor": [[4.2, -0.56, 0.07], [-0.19, 3.87, -0.92], [0.36, -0.85, 3.75]]}, {"site": "P3", "mean": 3.9, "tensor": [[4.08, 0.25, 0.22], [0.03, 3.73, 0.77], [-0.22, 0.85, 3.9]]}, {"site": "P4", "mean": 4.23, "tensor": [[4.42, -0.39, 0.26], [0.08, 4.39, 0.66], [-0.5, 0.98, 3.87]]}, {"site": "O1", "mean": -1.67, "tensor": [[-1.33, 0.42, -0.7], [0.3, -1.35, 0.75], [-0.65, 0.63, -2.34]]}, {"site": "O2", "mean": -1.84, "tensor": [[-2.34, 0.69, 0.15], [0.79, -1.46, -0.3], [0.38, -0.39, -1.71]]}, {"site": "O3", "mean": -1.73, "tensor": [[-1.89, -0.16, 0.66], [-0.22, -1.67, 0.13], [0.72, 0.24, -1.63]]}, {"site": "O4", "mean": -1.77, "tensor": [[-1.28, -0.71, -0.29], [-0.65, -2.75, -0.57], [-0.32, -0.71, -1.28]]}, {"site": "O5", "mean": -1.91, "tensor": [[-2.5, 1.07, -0.77], [1.12, -1.81, 0.66], [-0.75, 0.62, -1.41]]}, {"site": "O6", "mean": -1.79, "tensor": [[-2.39, -0.5, -1.01], [-0.49, -1.26, -0.41], [-0.73, -0.39, -1.73]]}, {"site": "O7", "mean": -1.85, "tensor": [[-1.38, -0.57, 0.13], [-0.73, -2.72, 0.52], [0.21, 0.48, -1.44]]}, {"site": "O8", "mean": -1.83, "tensor": [[-1.66, -0.05, 0.57], [0.03, -1.49, -0.51], [0.7, -0.43, -2.34]]}, {"site": "O9", "mean": -1.8, "tensor": [[-2.18, -0.61, -0.74], [-0.74, -1.34, -0.66], [-0.92, -0.65, -1.88]]}, {"site": "O10", "mean": -1.98, "tensor": [[-1.28, 0.44, 0.4], [0.47, -2.61, -1.52], [0.5, -1.29, -2.05]]}, {"site": "O11", "mean": -1.83, "tensor": [[-2.59, 0.68, -0.93], [0.46, -1.27, 0.27], [-0.93, 0.45, -1.62]]}, {"site": "O12", "mean": -1.93, "tensor": [[-2.94, 0.78, 0.94], [0.51, -1.28, -0.45], [0.92, -0.58, -1.59]]}, {"site": "O13", "mean": -1.78, "tensor": [[-1.1, 0.21, -0.05], [0.16, -2.34, 0.86], [-0.19, 0.96, -1.9]]}, {"site": "O14", "mean": -1.84, "tensor": [[-2.14, -0.31, 0.75], [-0.42, -1.56, 0.23], [0.64, 0.13, -1.81]]}], "infrared_active_frequencies_cm-1": [90, 102, 130, 150, 155, 161, 174, 178, 192, 195, 206, 217, 225, 230, 236, 252, 271, 275, 283, 312, 315, 330, 340, 361, 372, 381, 394, 400, 418, 450, 461, 471, 485, 506, 525, 533, 541, 544, 558, 568, 589, 594, 617, 638, 752, 774, 908, 949, 998, 1002, 1028, 1048, 1049, 1070, 1081, 1110, 1130, 1151, 1164, 1247], "permittivity_that_each_adds": [0.07, 0.03, 0.14, 0.07, 0.29, 0.11, 0.07, 0.06, 0.02, 0.13, 0.05, 0.17, 0.13, 0.01, 0.14, 0.1, 0.05, 0.21, 0.04, 0.18, 0.09, 0.33, 0.05, 0.05, 0.04, 0.19, 0.19, 0.01, 0.14, 0.04, 0.03, 0.02, 0.02, 0.04, 0.13, 0.01, 0.0, 0.01, 0.1, 0.02, 0.03, 0.07, 0.01, 0.02, 0.02, 0.0, 0.11, 0.04, 0.07, 0.06, 0.03, 0.07, 0.06, 0.03, 0.02, 0.06, 0.0, 0.18, 0.02, 0.01], "other_optical_frequencies_cm-1": [], "highest_polar_longitudinal_frequency_cm-1": 1286}, "structure": {"cell": {"a": 4.85, "b": 6.878, "c": 8.245, "alpha": 90.44, "beta": 90.91, "gamma": 109.18}, "sites": [["Mg", "1a", -0.0012, 0.0039, -0.0023], ["Fe", "1a", 0.5796, 0.5604, 0.8564], ["V", "1a", 0.0235, 0.0294, 0.3794], ["P", "1a", 0.0252, 0.3906, 0.0886], ["P", "1a", 0.1947, 0.8153, 0.6845], ["P", "1a", 0.4203, 0.7914, 0.1873], ["P", "1a", 0.6094, 0.2113, 0.5907], ["O", "1a", 0.0719, 0.807, 0.516], ["O", "1a", 0.2034, 0.912, 0.1806], ["O", "1a", 0.202, 0.3418, 0.9485], ["O", "1a", 0.2371, 0.5541, 0.2097], ["O", "1a", 0.346, 0.6591, 0.7116], ["O", "1a", 0.4209, 0.2051, 0.4414], ["O", "1a", 0.4269, 0.0407, 0.7188], ["O", "1a", 0.5723, 0.8065, 0.0234], ["O", "1a", 0.6257, 0.8425, 0.3301], ["O", "1a", 0.6845, 0.4074, 0.6909], ["O", "1a", 0.7864, 0.4704, 0.0348], ["O", "1a", 0.8826, 0.1596, 0.5549], ["O", "1a", 0.9205, 0.1899, 0.1817], ["O", "1a", 0.9702, 0.8071, 0.8181]], "relaxed_in": "r²SCAN+U (U = 2.5 eV on Fe and 1 eV on V)", "starting_structure": "a calculated one from the Alexandria database"}, "ground_state": {"method": "r²SCAN+U", "program": "dft", "energy_above_hull_meV_per_atom": 27, "magnetic_order": "ferrimagnetic"}, "notes_on_the_results": {"notes": ["Of the 4.50 that the ions add to the mean permittivity, 0.33 comes from the vibration at 330 cm⁻¹ (kinetic energy 60% O, 14% Fe and 13% V). The lowest vibration that adds 0.1 or more is at 130 cm⁻¹ (68% O and 17% P), and adds 0.14. The polar vibrations' mean frequency, weighted by what each adds and taken over inverse squares, is 257 cm⁻¹. That leaves out those under 102 cm⁻¹, which together add only 0.07.", "The lowest optical vibration's kinetic energy is 78% O and 17% P, and the highest one's 59% O and 41% P.", "Where the gap without exact exchange is narrow or closed, as it is here, HSE06's electronic permittivity can be far off.", "For comparison, the crystal was relaxed again and calculated wholly in PBEsol, with a U of 3.5 eV on Fe and 2.4 eV on V. Its volume there is 0.5% larger. Its gap on the k-mesh is then 0.83 eV. That gives a mean electronic permittivity of 3.47 and a static one of 8.41, with the lowest vibration at 85 cm⁻¹. That relaxation, and any run in PBEsol with phonons or Berry phases, count in this record's times, but not in its values."]}, "run_times": {"this_property": ["r²SCAN+U finite-difference Γ-point phonons with their ground state (21 atoms, 96 k-points, spin-polarised): 2.8 h on 16 vCPUs (Intel Xeon).", "r²SCAN+U single point with Berry-phase polarisation, 127 runs (21 atoms, 240 k-points, spin-polarised): 33 s to 3.4 min each on 16 vCPUs, summing to 3.4 h.", "HSE06 single point (21 atoms, 40 k-points, spin-polarised): 11 min on 16 vCPUs (Intel Xeon).", "HSE06 DFPT permittivity and Born charges with their ground state (21 atoms, 40 k-points, further k-points of its own for the field's response, spin-polarised): 15 min on 32 vCPUs (Intel Xeon).", "PBEsol+U single point, 4 runs (21 atoms, spin-polarised): from 22 s (48 k-points) to 67 s (192 k-points) on 16 vCPUs (Intel Xeon), summing to 3.0 min.", "PBEsol+U single point, 2 runs (21 atoms, 24 k-points, spin-polarised, light settings): 19 to 22 s each on 4 vCPUs (Intel Xeon).", "PBEsol+U search for the lowest filling of the orbitals, 2 runs (21 atoms, 12 k-points, spin-polarised, light settings): 23 to 71 s each on 4 vCPUs (Intel Xeon).", "PBEsol+U relaxation (21 atoms, 80 k-points, spin-polarised, 7 steps): 67 s on 16 vCPUs (Intel Xeon).", "PBEsol+U single point with band energies, 2 runs (21 atoms, 160 k-points, spin-polarised): 48 s (bands at 69 k-points) and 65 s (bands at 283 k-points) on 16 vCPUs.", "PBEsol+U DFPT Γ-point phonons, permittivity and Born charges with their ground state (21 atoms, 96 k-points, further k-points of its own for the field's response, spin-polarised): 3.6 min on 16 vCPUs (AMD EPYC).", "Together these used 112 vCPU-hours."]}}